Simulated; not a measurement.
{"formula": "Cu5Sc5O13", "space_group": "P1", "property": "surface energy and band edges", "of": {"face": "(0 1 0)", "terminations": ["5 O, with 2 Sc at 0.71 Å beneath it as cut", "2 O, with 5 Cu at 0.27 Å beneath it as cut"]}, "method": {"name": "r²SCAN on a slab, with HSE06 for the band edges that are marked so", "program": "dft"}, "notes": ["Those differ slightly, which adds to the error of any difference between the runs, and can by itself fail a check.", "The cut breaks 10.6 Cu–O (1.82 to 1.91 Å) and 4.2 Sc–O (2.27 to 2.32 Å) bonds per nm², for the two new faces together.", "The slab's two sides differ, so its energy and stress are their means, and any pair of numbers is in the order of the terminations.", "The slab is bare and stoichiometric. A learned potential (PET-OMat) chose its cut and starting positions, from which r²SCAN relaxed it, with its middle held.", "The remaining notes are on the crystal's structure and ground state.", "r²SCAN can choose the wrong magnetic order, or give one to a crystal that really has none."], "caution": "Some of these results are doubtful; see the notes after them.", "values": {"mean_surface_energy_J_per_m2": null, "ionisation_energy_eV": null, "electron_affinity_eV": null}, "structure": {"cell": {"a": 5.748, "b": 5.948, "c": 8.702, "alpha": 71.32, "beta": 70.71, "gamma": 81.2}, "sites": [["Cu", "1a", 0, 0, 0], ["Cu", "1a", 0.16, 1.0007, 0.6283], ["Cu", "1a", 0.3537, 0.0085, 0.2411], ["Cu", "1a", 0.5577, 1, 0.8449], ["Cu", "1a", 0.7501, 0.0157, 0.4428], ["Sc", "1a", 0.0619, 0.5141, 0.3305], ["Sc", "1a", 0.2613, 0.4582, 0.9442], ["Sc", "1a", 0.4607, 0.5545, 0.524], ["Sc", "1a", 0.6643, 0.5118, 0.1282], ["Sc", "1a", 0.8616, 0.4602, 0.7379], ["O", "1a", 0.1625, 0.67, 0.7115], ["O", "1a", 0.1643, 0.3328, 0.5536], ["O", "1a", 0.2903, 0.0557, 0.0381], ["O", "1a", 0.3415, 0.3321, 0.1846], ["O", "1a", 0.3866, 0.6872, 0.2847], ["O", "1a", 0.4232, 0.9568, 0.446], ["O", "1a", 0.5272, 0.3358, 0.7482], ["O", "1a", 0.5726, 0.6648, 0.8963], ["O", "1a", 0.7424, 0.3426, 0.3713], ["O", "1a", 0.813, 0.6899, 0.4996], ["O", "1a", 0.8956, 0.0486, 0.8035], ["O", "1a", 0.9147, 0.3235, 0.979], ["O", "1a", 0.9911, 0.6703, 0.0928]], "relaxed_in": "r²SCAN", "starting_structure": "a calculated one from the Materials Project", "slab": {"atoms": 69, "thickness_A": 16.9, "surface_cell": {"a": 5.75, "b": 8.7, "gamma": 70.7}}}, "ground_state": {"method": "r²SCAN", "program": "dft", "energy_above_hull_meV_per_atom": 59, "magnetic_order": "ferrimagnetic"}, "notes_on_the_results": {"notes": ["The slab, or the cell that it's set against, may not have kept the crystal's state of spins and orbitals. So its figures are unreliable, and none is given as a value.", "The remaining notes are on the crystal's structure and ground state.", "Without a U, the gap in r²SCAN of a compound with moments on an open d shell can be several times too narrow."], "on_the_method": {"known_error": "None applies, since it gives no value."}}, "run_times": {"this_property": ["The learned potential PET-OMat, first guess at the structure, which DFT may not use (23 atoms): 13 s on 4 vCPUs (AMD EPYC).", "The learned potential PET-OMat, screening and relaxations of candidate slabs, 4 runs: from 3.4 min (at most 200 atoms, 3 faces) to 14 min (at most 96 atoms, 15 faces) on 16 vCPUs (AMD EPYC), summing to 25 min.", "r²SCAN single point, 28 runs (spin-polarised): from 40 s (46 atoms, 12 k-points, cell with vacuum) to 14 min (69 atoms, 70 k-points, cell with vacuum) on 16 vCPUs (AMD EPYC), summing to 2.6 h.", "r²SCAN single point, 4 runs (138 atoms, 35 k-points, spin-polarised, cell with vacuum): 12 to 20 min each on 32 vCPUs (AMD EPYC), summing to 58 min.", "r²SCAN relaxation in a fixed cell, 15 runs (spin-polarised, cell with vacuum): from 88 s (46 atoms, 12 k-points, 6 steps) to 21 min (69 atoms, 35 k-points, 11 steps) on 16 vCPUs (AMD EPYC), summing to 75 min.", "r²SCAN relaxation in a fixed cell, 2 runs (138 atoms, 20 k-points, spin-polarised, cell with vacuum): 10 min (5 steps) and 19 min (7 steps) on 32 vCPUs (AMD EPYC).", "r²SCAN single point with band energies, 2 runs (138 atoms, 35 k-points, bands at 17 k-points, spin-polarised, cell with vacuum): 14 to 23 min each on 32 vCPUs (AMD EPYC).", "r²SCAN single point with band energies, 3 runs (spin-polarised): from 23 s (23 atoms, 40 k-points, bands at 1 k-point) to 10 min (69 atoms, 70 k-points, bands at 29 k-points, cell with vacuum) on 16 vCPUs (AMD EPYC), summing to 11 min.", "HSE06 single point with band energies, 2 runs (23 atoms, 40 k-points, spin-polarised): 2.9 min (bands at 5 k-points) and 2.9 min (bands at 7 k-points) on 16 vCPUs (AMD EPYC).", "PBEsol+U single point, 2 runs (23 atoms, 12 k-points, spin-polarised): 18 to 26 s each on 4 vCPUs (AMD EPYC).", "PBEsol+U search for the lowest filling of the orbitals (23 atoms, 12 k-points, spin-polarised, light settings): 67 s on 4 vCPUs (AMD EPYC).", "HSE06 single point with band energies (23 atoms, 40 k-points, bands at 5 k-points, spin-polarised): 15 min on 16 vCPUs (AMD EPYC).", "HSE06 single point, 2 runs (92 atoms, 6 k-points, spin-polarised, cell with vacuum): 13 to 21 min each on 32 vCPUs.", "HSE06 single point, 3 runs (46 atoms, 12 k-points, spin-polarised, cell with vacuum): 7.9 to 9.7 min each on 16 vCPUs (AMD EPYC), summing to 26 min.", "Together these used 169 vCPU-hours.", "These runs were for 6 cuts of its faces together."]}}